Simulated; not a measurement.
{"formula": "Ba2Mn2OSe2F2", "space_group": "I4/mmm", "property": "Bader charges", "method": {"name": "r²SCAN, with Bader's analysis of the density", "program": "our DFT code", "known_error": "In our tests on over 100 crystals, our DFT code's and VASP's mean charges of an element differed by 0.01 e in the median, and by about 0.3 e at most, in perchlorates, where our DFT code's match a calculation with all the electrons."}, "notes": ["A Bader charge is not an oxidation state: in a salt it's usually smaller, and in an alloy it also counts how the atoms share the space.", "Our own script averages the atoms' charges, and gives any maximum of the density on a bond between two like atoms of a non-metal or metalloid to those atoms.", "The remaining notes are on the crystal's structure and ground state.", "r²SCAN can choose the wrong magnetic order, or give one to a crystal that really has none."], "caution": "The crystal's structure or ground state is in some doubt; see the notes after the results.", "values": {"mean_charges_e": {"Ba": 1.59, "Mn": 1.27, "O": -1.41, "Se": -1.3, "F": -0.85}, "mean_basin_volumes_Å3": {"Ba": 24.1, "Mn": 11.5, "O": 14.1, "Se": 32.0, "F": 14.7}}, "structure": {"cell": {"a": 4.239, "c": 19.89}, "sites": [["Ba", "4e", 0, 0, 0.1715], ["Mn", "4c", 0, 0.5, 0], ["O", "2a", 0, 0, 0], ["Se", "4e", 0, 0, 0.4073], ["F", "4d", 0, 0.5, 0.25]], "relaxed_in": "r²SCAN", "starting_structure": "a calculated one from the Materials Project"}, "ground_state": {"method": "r²SCAN", "program": "our DFT code", "energy_above_hull_meV_per_atom": 0, "magnetic_order": "antiferromagnetic"}, "notes_on_the_results": {"notes": ["The remaining notes are on the crystal's structure and ground state.", "Without a U, the gap in r²SCAN of a compound with moments on an open d shell can be several times too narrow."]}, "run_times": {"this_property": ["Our DFT code, r²SCAN single point with Bader charges (18 atoms, 128 k-points, spin-polarised): 30 s on 16 vCPUs (AMD EPYC)."]}}